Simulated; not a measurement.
{"formula": "YMg2Cu4", "space_group": "I4/mmm", "property": "electric field gradients and quadrupole couplings", "method": {"name": "r²SCAN", "program": "dft", "known_error": "In our tests on 74 crystals, 83 quadrupole couplings of various elements lay typically 10% from the measured ones, and within 25% four times in five, though small ones can be far off."}, "notes": ["The gradients are for atoms at rest. Vzz is the tensor's principal value of largest size. A coupling is the size of eQVzz/h, for the isotope's tabulated quadrupole moment Q (Stone, IAEA, INDC(NDS)-0833, 2021)."], "caution": "Some of these results are doubtful; see the notes after them.", "structure": {"cell": {"a": 6.558, "c": 5.311}, "sites": [["Y", "2a", 0, 0, 0], ["Mg", "4d", 0, 0.5, 0.25], ["Cu", "8h", 0.3144, 0.3144, 0]], "relaxed_in": "r²SCAN", "starting_structure": "a calculated one from the Alexandria database"}, "values": {"sites": {"Y": {"Vzz_1e21_V_per_m2": -1.01, "asymmetry": 0.0}, "Mg": {"Vzz_1e21_V_per_m2": 0.23, "asymmetry": 0.0, "isotope": "25Mg", "quadrupole_coupling_size_MHz": 1.11, "highest_NQR_line_MHz": 0.332}, "Cu": {"Vzz_1e21_V_per_m2": 1.33, "asymmetry": 0.87, "Vzz_axis": "at right angles to c", "isotope": "63Cu", "quadrupole_coupling_size_MHz": 7.07, "highest_NQR_line_MHz": 3.95}}}, "ground_state": {"method": "r²SCAN", "program": "dft", "energy_above_hull_meV_per_atom": 55, "magnetic_order": "none"}, "notes_on_the_results": {"notes": ["By Löwdin's projections, Cu's d orbitals hold 9.80 electrons, and dxy + dx²−y² − (dxz + dyz)/2 − dz² is +0.02, with z along the axis of Vzz. These counts move charge from anions to cations, so they compare only between sites with like neighbours, and to about 0.03 electron. A positive imbalance makes Vzz more positive, but uneven p orbitals, which aren't counted, often outweigh it.", "At Y and Mg, a coarser mesh of k-points may change the gradient by up to a quarter, or by 0.04 × 10²¹ V/m² where it is small.", "Where the asymmetry is near 1, Vzz's sign and axis say little."]}, "run_times": {"this_property": ["r²SCAN single point with electric field gradients (7 atoms, 16×16×16 k-mesh): 15 s on 16 vCPUs (AMD EPYC).", "r²SCAN single point with electric field gradients (7 atoms, 12×12×12 k-mesh): 22 s on 4 vCPUs (AMD EPYC).", "r²SCAN single point (7 atoms, 768 k-points): 18 s on 4 vCPUs (AMD EPYC).", "Together these used 6.7 vCPU-minutes."]}}